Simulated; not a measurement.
{"formula": "Mg3Pd4In", "space_group": "I4/mmm", "property": "optical response and colour of a metal", "method": {"name": "r²SCAN", "program": "dft", "known_error": "In our tests on 21 metals, its reflectance near 633 nm missed the measured one by 4 percentage points in the median, but by 19 to 28 in copper, TiN and AuAl₂, and in an earlier test by 38 in VN."}, "notes": ["The spectrum is that of independent particles, without local fields or spin–orbit coupling. The free electrons' damping isn't calculated, but taken as 0.1 eV. The transitions between bands are smeared by 0.1 eV, and their lifetimes, which would smooth peaks and dips, are left out.", "A reflectance is a flat surface's at normal incidence, and the colour is that of its mirror reflection in daylight. They and ε are means over polarisations. The film is free-standing and has that mean ε, and the sunlight is AM1.5G. The sphere is far smaller than the wavelength, and a value for a range is a mean over photon energy. The dip is the lowest clear local minimum from 390 to 750 nm, and its place is only rough.", "The lowest plasmon is taken as the first energy at which ε₁ rises through zero with an ε₂ under 2, or under 5 if that zero is sharp. The strongest peak of energy loss can lie far higher. Over 8 eV ε₁ often grazes zero, so the plasmon can be many eV wide, and another zero could have counted. Its energy hasn't been tested against measurement."], "values": {"unscreened_plasma_energy_of_free_electrons_eV": 7.39, "least_unscreened_plasma_energy_over_polarisations_eV": 7.33, "polarisation_of_plasmon_and_onset": "none, as they are those of the mean ε", "lowest_plasmon_eV": 13.86, "interband_onset_eV": null, "reflectance_percent": {"450 nm": 43, "550 nm": 59, "633 nm": 71, "650 nm": 74}, "permittivity_at_633_nm": {"ε1": -8.3, "ε2": 5.8}, "dip_in_reflectance": {"wavelength_nm": 400, "reflectance_percent": 35}, "interband_ε2": {"0.5 eV": 39, "0.75 eV": 11, "1 eV": 5.2, "1.25 eV": 3.5, "1.5 eV": 3.0, "2 eV": 5.2, "3 eV": 5.8, "5 eV": 4.8}, "plasmonic_quality_−ε1/ε2_at_633_nm": 1.4, "colour_CIELAB": {"L*": 82, "a*": 3, "b*": 16, "C*": 17}, "sunlight_absorbed_by_an_opaque_piece_percent": 25, "daylight_through_a_10_nm_film_percent": 51, "width_of_hyperbolic_range_eV": 0.0, "absorption_of_a_small_sphere_in_water_um2_per_um3": {"400 to 700 nm": 37, "700 to 1350 nm": 2.3}, "mean_interband_ε2_from_800_to_2500_nm": 9.0}, "structure": {"cell": {"a": 4.498, "c": 12.781}, "sites": [["Mg", "2a", 0, 0, 0], ["Mg", "4e", 0, 0, 0.2493], ["Pd", "8g", 0, 0.5, 0.1267], ["In", "2b", 0, 0, 0.5]], "relaxed_in": "r²SCAN", "starting_structure": "a calculated one from the Alexandria database"}, "ground_state": {"method": "r²SCAN", "program": "dft", "energy_above_hull_meV_per_atom": 4, "magnetic_order": "none"}, "notes_on_the_results": {"notes": ["The DFT code found the electrons' ground state again for the spectrum, with its own PAW datasets, at the structure that an earlier build had relaxed. The spectrum's ε₁ includes, at each photon energy, the part from the empty bands above those that are summed, and from the atoms' cores where their datasets allow that.", "The free electrons' plasma energy is 7.39 eV (7.3 across c and 7.5 along c). The mean ε₁ first rises through zero at 3.12 eV, but with an ε₂ of 6.5 that is too damped to count as a plasmon. The lowest zero that is sharp, or has little loss, is the plasmon at 13.86 eV.", "Up to 8 eV, the mean ε₂ of the transitions between bands has a local peak of 8.0 at 3.6 eV. It is already over 1 at 0.3 eV, the lowest energy that is looked at, so no onset is given. A clear window, in which it stays under 1 just above the plasmon, is looked for only where the plasmon lies under 5 eV.", "Between 0.5 and 5 eV, a small sphere of it in water absorbs with its most prominent peak at 2.76 eV, where its cross-section for each volume is 48 μm² per μm³ and ε is −2.1 + 5.7i. By 5 eV that cross-section has risen further, to 92. The sphere's plasmon needs ε₁ near −3.5 and a small ε₂.", "From 3.11 eV to 3.38 eV, ε₁ is negative for one polarisation and positive for another, and that is the widest of several such stretches. But to count as hyperbolic it has to be larger in size than ε₂ in both, and no such range is 0.05 eV wide. Within that stretch it comes nearest at 3.27 eV, where ε is 0.28 + 7.2i across c and −0.29 + 7.4i along c."]}, "run_times": {"this_property": ["r²SCAN single point with independent-particle optics (8 atoms, 512 k-points, 63 empty bands, k·p interpolation between the k-points): 52 s on 16 vCPUs (Intel Xeon)."]}}